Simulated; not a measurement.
{"formula": "LiGdNiSn", "space_group": "F-43m", "property": "magnetic ordering temperature, exchange couplings and magnons", "method": {"name": "r²SCAN fit to collinear orders' energies, with a classical Monte Carlo", "program": "The DFT code and UppASD 6.0.2", "known_error": "Our tests had too few crystals with such spins to give its error."}, "notes": ["The couplings are from the energies of collinear orders, with the relaxed crystal held. 14 runs were made, in cells of up to 16 atoms. The k-meshes have 75 to 196 points.", "The magnons are from linear spin-wave theory without anisotropy.", "The Curie–Weiss temperature is much rougher than an ordering temperature, and can have the wrong sign where couplings compete.", "A coupling's neighbours are the number of such pairs that an atom of its first site has, on average.", "With the same couplings, quantum spins S would have mean-field and Curie–Weiss temperatures (S + 1)/S times as large as these classical ones.", "The model leaves out the spins' dipolar energy, which matters where they order at a few kelvin.", "The values leave out spin–orbit coupling.", "The remaining notes are on the crystal's structure and ground state.", "In an intermetallic compound, boride, carbide or silicide of a transition metal, the gap in r²SCAN can be too wide as well as too narrow.", "r²SCAN can choose the wrong magnetic order, or give one to a crystal that really has none."], "caution": "Some of these results are doubtful; see the notes after them.", "values": {"neel_temperature_K": 18, "mean_field_temperature_K": 29, "curie_weiss_temperature_K": -67, "model_keeps_the_order": true, "magnon_bandwidth_meV": 3.9, "fastest_magnon_speed_km_per_s": 2.2, "slowest_magnon_speed_km_per_s": 1.1, "mean_spins_with_what_they_induce_μB": {"Gd": 7.0}, "chief_couplings": [{"pair": "Gd–Gd", "distance_Å": 4.64, "neighbours": 12, "spins": "half opposed", "J_meV": -1.03}, {"pair": "Gd–Gd", "distance_Å": 6.56, "neighbours": 6, "spins": "opposed", "J_meV": -1.26}, {"pair": "Gd–Gd", "distance_Å": 8.04, "neighbours": 24, "spins": "half opposed", "J_meV": 0.1}]}, "structure": {"cell": {"a": 6.564}, "sites": [["Li", "4a", 0, 0, 0], ["Gd", "4c", 0.25, 0.25, 0.25], ["Ni", "4b", 0.5, 0.5, 0.5], ["Sn", "4d", 0.75, 0.75, 0.75]], "relaxed_in": "r²SCAN", "starting_structure": "a calculated one from the Open Quantum Materials Database"}, "ground_state": {"method": "r²SCAN", "program": "dft", "energy_above_hull_meV_per_atom": 0, "magnetic_order": "antiferromagnetic"}, "notes_on_the_results": {"notes": ["They are fitted to E = −Σ J e·e over pairs of unit vectors, so a positive J favours parallel spins. There are 4 couplings, out to 9.3 Å, which take in those of longer bonds. Of the couplings, 1 is too small to tell from none, and taken as none. The fit misses the energies by 0.18 meV per spin, where those energies span 13 meV per spin. So large a misfit could hide weak couplings that matter, so the results are rough.", "All of one atom's couplings add up to: Gd +7.56 meV. In such a sum each counts as positive where it favours this order. In the model, parallel spins lie 12 meV per spin above this order, with the structure held.", "In the model this order is stable against every small turn, so no spiral, canting or other order lies lower.", "Couplings that oppose this order cancel 50% of those that favour it. The Monte Carlo's figure is sensitive to errors in that share."]}, "run_times": {"this_property": ["r²SCAN single point, 14 runs (spin-polarised): from 20 s (16 atoms, 5×5×5 k-mesh) to 83 s (16 atoms, 80 k-points) on 4 vCPUs (Intel Xeon), summing to 9.7 min.", "UppASD, classical Heisenberg Monte Carlo temperature scan with the model's ground state and spin waves (2 spins and 42 couplings per cell, supercells of some thousands of spins): 25 s on 16 vCPUs (AMD EPYC).", "Together these used 46 vCPU-minutes."]}}